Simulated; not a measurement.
{"formula": "Sr3Pd2As3", "space_group": "Cmcm", "property": "electric field gradients and quadrupole couplings", "method": {"name": "r²SCAN+rVV10", "program": "dft", "known_error": "In our tests on 74 crystals, 83 quadrupole couplings of various elements lay typically 10% from the measured ones, and within 25% four times in five, though small ones can be far off."}, "notes": ["The gradients are for atoms at rest. Vzz is the tensor's principal value of largest size. A coupling is the size of eQVzz/h, for the isotope's tabulated quadrupole moment Q (Stone, IAEA, INDC(NDS)-0833, 2021). A site's number counts its element's sites in the structure's order."], "caution": "Some of these results are doubtful; see the notes after them.", "values": {"sites": {"Sr1": {"Vzz_1e21_V_per_m2": -3.74, "asymmetry": 0.22, "isotope": "87Sr", "quadrupole_coupling_size_MHz": 27.6, "highest_NQR_line_MHz": 4.58}, "Sr2": {"Vzz_1e21_V_per_m2": -2.51, "asymmetry": 0.04, "isotope": "87Sr", "quadrupole_coupling_size_MHz": 18.5, "highest_NQR_line_MHz": 3.08}, "Pd": {"Vzz_1e21_V_per_m2": null}, "As1": {"Vzz_1e21_V_per_m2": -5.58, "asymmetry": 0.06, "Vzz_axis": "along b", "isotope": "75As", "quadrupole_coupling_size_MHz": 42.0, "highest_NQR_line_MHz": 21.0}, "As2": {"Vzz_1e21_V_per_m2": 19.9, "asymmetry": 0.83, "Vzz_axis": "towards a neighbouring As", "isotope": "75As", "quadrupole_coupling_size_MHz": 150, "highest_NQR_line_MHz": 83.1}}}, "structure": {"cell": {"a": 4.333, "b": 11.256, "c": 15.919}, "sites": [["Sr", "4c", 0, 0.0686, 0.25], ["Sr", "8f", 0, 0.3575, 0.0934], ["Pd", "8f", 0, 0.3544, 0.6204], ["As", "4c", 0, 0.7808, 0.25], ["As", "8f", 0, 0.0808, 0.0534]], "relaxed_in": "r²SCAN+rVV10", "starting_structure": "a calculated one from the Alexandria database"}, "ground_state": {"method": "r²SCAN+rVV10", "program": "dft", "energy_above_hull_meV_per_atom": 25, "magnetic_order": "none"}, "notes_on_the_results": {"notes": ["In 10²¹ V/m², Vzz comes out as +12.7 (asymmetry 0.51) at Pd. That isn't given as a value, since it's what is left of large parts that cancel, on which our codes have disagreed.", "By Löwdin's projections, As1's p orbital along the axis of Vzz holds 1.36 electrons, and the two across it 1.28 each on average; As2's p orbital along the axis of Vzz holds 1.00 electrons, and the two across it 1.36 each on average. These counts move charge from anions to cations, so they compare only between sites with like neighbours, and to about 0.03 electron. In our tests such counts followed large changes of a gradient, but not always those of about 10%.", "At Sr1 and Sr2, a coarser mesh of k-points may change the gradient by up to a quarter, or by 0.04 × 10²¹ V/m² where it is small.", "Where the asymmetry is near 1, Vzz's sign and axis say little."]}, "run_times": {"this_property": ["r²SCAN+rVV10 single point with electric field gradients, 2 runs (16 atoms): 15 s (480 k-points) and 16 s (288 k-points) on 16 vCPUs (AMD EPYC).", "r²SCAN+rVV10 single point (16 atoms, 288 k-points): 24 s on 16 vCPUs (Intel Xeon).", "Together these used 15 vCPU-minutes."]}}